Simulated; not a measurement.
{"step": "MoCl4* → MoCl3* + Cl*", "covered_by": "CO*, 12 in the cell, or 10.7 a nm²", "face": "Mo(110)", "about": "Part of a network of reactions for the thermal atomic layer deposition of Mo on itself. The slab was cut from the crystal at rev-vdW-DF2's lattice (a = 3.149 Å), and is 6.7 Å thick, with its lowest 50% of atoms held. In rev-vdW-DF2's tests of this slab with Cl, CO and an adatom, a finer k-mesh than the energies' moved an energy of adsorption by up to 0.03 eV (1.5%), a wider cell (where the site was the same) by 0.02 eV (0.8%), and more held layers by 0.02 eV (0.9%), where the percentages are of those energies' mean size. ", "method": "Plane-wave PAW DFT in our DFT code. rev-vdW-DF2 made the structures and vibrations, from starts that learned potentials proposed, and r²SCAN+rVV10, optB88-vdW and RPBE are single points on those structures. optB88-vdW is close kin to rev-vdW-DF2, so their agreement shows little. RPBE has no dispersion, so it binds large fragments too weakly, to the slab and to each other. A star marks what is adsorbed. Energies are electronic, with no zero-point energy unless they say so. PET-MAD ran with D3 dispersion. The slab is Mo64, with its lowest 32 atoms held, in a cell of 1.12 nm² by 25 Å, with a dipole correction. Its k-mesh is 2×2 shifted for structures and 3×3 for energies, which are extrapolated from a Gaussian smearing of 0.2 eV. Each energy had a search for lower electronic states. rev-vdW-DF2's also tested for a magnet, and the other methods have spin only where it found one. In a bond or a structure the slab's atoms are marked (s) and the layer's (l), and z is from the slab's highest atom under the layer alone. Atoms count as bonded within 1.22 times the sum of their covalent radii plus 0.1 Å, and hollows of different stacking aren't told apart. Wavenumbers are with the slab held still, so by the reduced mass the stretch of a bond to one of its atoms is too low, by up to about half where that atom is much the lighter. The layer is held still too, so the stretch of a heavy atom's bond to one of its light atoms can be several times too low. The layer's copies are spectators, and whatever the equation names is added to them. Every structure has that same count, which stay whole on the slab but are arranged anew, and its energy is taken against the layer alone, as its own search arranged it, which needn't be the lowest way. What is added can squeeze the spectators into the rest of a small cell, which can cost more than on a wide face at this coverage. Only a metal atom that is added, bare or in a complex, may bond to spectators, and not if one of its ligands is their like. Any other bond to one counts as another species, and so as another step. Whether such a layer would form, or last at a process's temperature, isn't tested here. Each reactant and product is at its lowest found, in a cell of its own with the whole layer. But MoCl4* was sought by landing the free molecule, so a lower form may lie behind a barrier. A path may pass through such a form, and the values still count from the given one.", "the_layer_alone_in_rev-vdW-DF2": {"copies_by_their_bonds": {"C to 1 Mo": 8, "C to 3 Mo": 4}}, "search": "The learned potential PET-MAD began 18 scans and 40 guesses with the bonds half made, tried tops in 96 further arrangements of the spectators, and refined the lowest. DFT tried 4 of its lowest paths, and a lower one may exist. Moves between sites, of the spectators too, are taken to be faster than the step.", "known_errors": ["Against 15 barriers of small molecules on Ru, Rh, Ir and NiAl, derived from measurements (three are those of functionals that match molecular beams, one of them RPBE), the mean absolute error was 0.41 eV (46% of the mean size) in rev-vdW-DF2, 0.50 (55%) in r²SCAN+rVV10, 0.35 (39%) in optB88-vdW and 0.16 (18%) in RPBE. On average rev-vdW-DF2 put the 7 from the gas 0.56 eV (77%) too low, the 5 splittings on the surface 0.29 eV (31%) too low and the 3 recombinations 0.28 eV (22%) too high. In rev-vdW-DF2, 29 differences between them of over 0.2 eV (0.87 on average) were 58% off, and 86% had the right sign. So rev-vdW-DF2 missed our pass mark (0.2 eV and 25%, with differences under 50% off and 85% right in sign). RPBE met it. Trends between faces are barely tested. No measured case had a halogen, a precursor or a large ligand, or was on Mo or a silicide.", "In all 26 whole reactions that were checked against tabulated enthalpies (of metal halides, carbonyls and RuO₄), all four methods put the way from the gaseous precursor to the film too far uphill, by a mean 1.6 to 1.9 eV a molecule (47% to 57% of the mean size). Their spread doesn't show this error, and how it's shared among the steps is unknown.", "That check is of clean faces. Among spectators only two values were checked, water's binding among O on Ru and CO's barrier to burning among O on Rh (with 0.44 of a layer, against the measured 0.5), and the mean absolute error was 0.18 eV (20% of the mean size) in rev-vdW-DF2, 0.33 (37%) in r²SCAN+rVV10, 0.18 (21%) in optB88-vdW and 0.27 (30%) in RPBE. These are too few for a pass.", "A lower arrangement may exist. A fragment that is no step's reactant has seldom had such a start.", "Of 161 random states and tops on covered faces, a search twice as long from another seed found one lower by over 0.1 eV for 29 (18%), by 1.12 eV at most, and only a higher one for 25. It found one for 1 of the 2 that had none.", "In 14 random cases with no spin in the narrower cells, VASP's r²SCAN+rVV10 gave the saddles' heights over their two ends within 0.008 eV of this program's on average (1.0% of their mean size), and 0.04 eV at worst."], "outcome": "The top is a saddle that was converged on DFT's forces, with a negative curvature along its mode. DFT relaxations from its two sides gave the structures before and after it. Those could stop at 0.05 eV/Å, so either may be a shelf and no true minimum.", "top_above_the_reactants_eV": {"covered": {"r²SCAN+rVV10": -0.35, "optB88-vdW": 0.7, "RPBE": 1.92}, "clean": {"rev-vdW-DF2": 0.17, "r²SCAN+rVV10": 0.18, "optB88-vdW": 0.17, "RPBE": 0.16}}, "top_above_the_free_molecule_eV": {"covered": {"r²SCAN+rVV10": -1.39, "optB88-vdW": -0.49, "RPBE": 3.08, "signs": "differ, but only by RPBE's"}, "clean": {"rev-vdW-DF2": -5.58, "r²SCAN+rVV10": -5.73, "optB88-vdW": -5.47, "RPBE": -3.43}}, "rise_of_the_top_from_the_clean_face_eV": {"rev-vdW-DF2": 4.59, "r²SCAN+rVV10": 4.34, "optB88-vdW": 4.99, "RPBE": 6.51, "range": "2.17 eV, 42% of their mean size (0.65 eV without RPBE)", "signs": "agree"}, "entrance": "PET-MAD pressed the molecule through the layer onto the slab and lifted it off in several ways, and DFT relaxed only the highest point of the lowest one or two, with the height of its centre held and springs that keep its bonds from stretching far, which can raise it. A point whose layer then moved by over 0.8 Å is passed over, so the easiest way in may be lower. It lay 6.2 Å from the slab, and at -0.25 eV against the free molecule in rev-vdW-DF2. So no clear barrier over the gas was seen, but the potential may hide one further in.", "rates": {"about": "By transition-state theory, at kT/h over the highest in free energy of the top and the two sides, with no tunnelling, diffusion or count of equivalent paths. Where two fragments meet, a constant is per site, and is to be multiplied by both coverages. The adsorbate's atoms vibrate harmonically on a rigid slab, with imaginary modes and those under 50 cm⁻¹ raised to that, which understates the entropy of what is loosely bound. They leave out the layer's own vibrations and the entropy of its arrangements. The products apart have no energy here, so no rise to them is counted.", "°C": [200, 300, 400], "forward": {"rev-vdW-DF2_zero_point_change_to_the_top_eV": 0.01, "rev-vdW-DF2_prefactor_over_the_top_at_300_°C_per_s": "2.4e+11", "log10_rate_constant_per_s": {"rev-vdW-DF2": [8.7, 9.1, 9.5], "r²SCAN+rVV10": [13.0, 13.1, 13.1], "optB88-vdW": [3.9, 5.2, 6.1], "RPBE": [-9.1, -5.5, -3.0], "range": [22.1, 18.6, 16.1], "range_without_RPBE": [9.1, 7.9, 7.0]}}, "from_the_gas": {"about": "Of an ideal gas that is trapped at every collision, and then either leaves or takes this step, on 15 sites a nm². It assumes a free way to where the path begins, which may be a ready hole in the layer, so the real chance may be orders of magnitude lower.", "collisions_per_site_and_s_at_10_Pa": [5200.0, 4800.0, 4400.0], "log10_chance_per_collision_if_the_way_in_is_free": {"rev-vdW-DF2": [0.0, -0.1, -0.6], "r²SCAN+rVV10": [0.0, 0.0, 0.0], "optB88-vdW": [-3.1, -3.8, -4.3], "RPBE": [-41.1, -35.1, -30.9], "range": [41.1, 35.1, 30.9], "range_without_RPBE": [3.1, 3.8, 4.3]}}}, "in_rev-vdW-DF2": {"apart": {"MoCl4*": "Cl to 3 Mo; Mo to a spectator's O (×2)"}, "along_the_path": {"before": {"eV_against_the_top_on_the_structures_mesh": -0.05, "parting_Mo1–Cl4_Å": 2.58, "bonded": "Mo to 3 Mo; Cl to 3 Mo (×2); Cl to 1 Mo; Mo to a spectator's C; Mo to a spectator's O"}, "top": {"eV_against_the_top_on_the_structures_mesh": 0.0, "parting_Mo1–Cl4_Å": 2.94, "bonded": "Mo to 3 Mo; Cl to 3 Mo (×2); Cl to 1 Mo; Mo to a spectator's O; Mo to a spectator's C"}, "after": {"eV_against_the_top_on_the_structures_mesh": -0.53, "parting_Mo1–Cl4_Å": 3.73, "bonded": "Mo to 2 Mo; Cl to 3 Mo (×2); Cl to 1 Mo; Mo to a spectator's O (×2); Mo to a spectator's C (×2)"}}, "at_the_top": {"bonds_to_the_slab_Å": {"Mo1–Mo(s)": [2.71, 2.87, 3.01], "Cl2–Mo(s)": [2.48, 2.56, 2.63], "Cl3–Mo(s)": [2.52], "Cl4–Mo(s)": [2.49, 2.54, 2.56]}, "own_bonds_Å": {"Mo1–Cl2": 2.75, "Mo1–Cl3": 2.29, "Mo1–Cl4": 2.94, "Mo1–Cl5": 2.29}, "bader_charge_e": -0.53, "bader_charges_e": {"Mo1": 1.33, "Cl2": -0.5, "Cl3": -0.43, "Cl4": -0.5, "Cl5": -0.43}, "work_function_eV": {"the_layer_alone": 6.63, "with_it": 6.65}, "moment_of_the_cell_μB": 1.03, "wavenumbers_cm-1": "64 79 99 147 165 180 192 206 209 231 236 244 250 366 381", "to_the_nearest_spectators_Å": ["Mo1–O(l) 2.07", "Mo1–C(l) 2.29", "Cl4–C(l) 2.80", "Cl3–C(l) 2.97"], "structure_Å": "Mo1 0.00 0.00 2.33; Cl2 1.10 -2.49 1.90; Cl3 -0.01 2.29 2.49; Cl4 2.90 0.17 1.88; Cl5 0.75 -0.46 4.45; Mo(s) -1.31 -0.68 -0.14; Mo(s) 1.31 -0.64 0.04; Mo(s) 0.42 1.90 0.03; Mo(s) -0.46 -3.23 0.02; Mo(s) 2.31 -3.26 -0.13; Mo(s) 4.15 -0.68 -0.10; Mo(s) 3.16 1.91 0.04; O(l) -2.02 0.10 2.77; C(l) -2.13 0.13 1.51; C(l) 2.67 2.96 1.74; C(l) -2.89 2.51 1.80"}}, "notes": ["MoCl4* is bound differently on the clean face (Mo to 4 Mo; Cl to 1 Mo (×2); Cl to 3 Mo (×2)), so the two faces' values are of unlike states.", "Where a top lies below the reactants or the products, the barrier is only the rise to the higher of those.", "In RPBE the reactant lies above the free molecule at this structure, so barriers and rates from that state mean little there."], "doubts": ["Some of these results are doubtful; see the notes after them."], "notes_on_the_results": {"doubts": ["On PET-MAD 10 of 56 starts of MoCl4* broke up, so it may split where it reaches the slab, as most of those starts put it in a ready hole in the layer. Its state is only the lowest that stayed whole.", "In MoCl4* one Mo–Cl bond is 2.87 Å, against another's 2.23, so that ligand has nearly left.", "In rev-vdW-DF2 4 of 5 starts of MoCl4* on the clean face didn't stay as they were. The lowest of those became MoCl2* + 2 Cl*, 0.98 eV below the given state, which may be short-lived.", "On PET-MAD 63 of 64 starts of MoCl4* on the clean face broke up, so it may split as it lands. Its state is only the lowest that stayed whole.", "On a rigid slab the saddle has no imaginary mode, so its lowest one is left out of the rates."]}, "run_times": ["a search for a fragment's layers with the learned potential PET-MAD (104 atoms): 2,762 s on 16 vCPUs (AMD EPYC).", "anneals by molecular dynamics, and relaxations with a learned potential, and not DFT (88 atoms): 91 s on one shared H100.", "relaxations with a learned potential, and not DFT (88 atoms): 1 s on one shared H100.", "rev-vdW-DF2 relaxation of a slab in our DFT code, 4 runs (88 atoms): 81 to 189 s each on 16 vCPUs (AMD EPYC).", "rev-vdW-DF2 single point on a slab in our DFT code, with a search for lower electronic states, 4 runs (88 to 93 atoms): 43 to 470 s each on 16 vCPUs (AMD EPYC, Intel Xeon).", "a search for a fragment's poses with the learned potential PET-MAD (69 atoms): 373 s on 16 vCPUs (AMD EPYC).", "a search for a step's saddles with the learned potential PET-MAD, 2 runs (69 to 93 atoms): 458 to 2,217 s each on 16 vCPUs (AMD EPYC, Intel Xeon).", "a search for a fragment's poses among spectators with the learned potential PET-MAD (93 atoms): 1,260 s on 16 vCPUs (Intel Xeon).", "rev-vdW-DF2 search for a saddle and its ends in our DFT code, with the learned potential PET-MAD choosing the steps (93 atoms): 4,663 s on 16 vCPUs (Intel Xeon).", "r²SCAN+rVV10 single point on a slab in our DFT code, with a search for lower electronic states, 2 runs (88 to 93 atoms): 214 to 861 s each on 16 vCPUs (AMD EPYC, Intel Xeon).", "optB88-vdW single point on a slab in our DFT code, with a search for lower electronic states, 2 runs (88 to 93 atoms): 65 to 412 s each on 16 vCPUs (AMD EPYC, Intel Xeon).", "RPBE single point on a slab in our DFT code, with a search for lower electronic states, 2 runs (88 to 93 atoms): 53 to 344 s each on 16 vCPUs (AMD EPYC, Intel Xeon).", "rev-vdW-DF2 force constants of an adsorbate by finite differences in our DFT code (93 atoms): 1,158 s on 16 vCPUs (Intel Xeon)."]}